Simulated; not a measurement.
{"series": "ZrO2 with 2 Er on cation sites and 1 anion vacancy, in a cell of 32 formula units, as a (111) film", "what_changes": "the strain", "about": "These values are gathered from the members' own records, and the series may have further members that aren't given here. A pair of members is compared in the methods that have both. The methods disagree on it if two put it in opposite orders, each by more than any stated margin, and it's otherwise too close to tell if one is within that margin. Signs are counted likewise. A percentage is null where the mean size is within the margin. Agreement between methods doesn't show that they're right.", "quantities": [{"quantity": "the monoclinic (P2₁/c) phase's energy over that of the polar phase in the film's named orientation, in meV per formula unit"}, {"quantity": "the tetragonal (P4₂/nmc) phase's energy over that of the polar phase in the film's named orientation, in meV per formula unit"}, {"quantity": "the best-oriented polar phase's energy over that of the polar phase in the film's named orientation, in meV per formula unit"}, {"quantity": "the polar phase's gap, in eV", "methods_and_checks": ["DFT, from structures that the learned potential PET-MAD proposed. Each semilocal functional has its own relaxations, and any other method is a single point on those of r²SCAN+rVV10. A film is a bulk cell, strained from its own composition's stress-free polar phase. The gap counts a defect's level. The nearest checks against measurements follow. The HSE06 gap, against a film of Hf0.5Zr0.5O2: 6% too high on 1 value (mark 10%). This met our marks."], "agreement": {"margin": 0.03, "all methods": {"on_each_pair's_order": {"agree": 2, "disagree": 0, "too_close_to_tell": 1}}, "r²SCAN against r²SCAN+rVV10": {"on_each_pair's_order": {"agree": 2, "disagree": 0, "too_close_to_tell": 1}, "mean_difference": 0.0733, "mean_absolute_difference_as_percent_of_the_mean_size": 2.0}, "PBEsol against r²SCAN+rVV10": {"on_each_pair's_order": {"agree": 2, "disagree": 0, "too_close_to_tell": 1}, "mean_difference": -0.39, "mean_absolute_difference_as_percent_of_the_mean_size": 10.4}, "LDA against r²SCAN+rVV10": {"on_each_pair's_order": {"agree": 2, "disagree": 0, "too_close_to_tell": 1}, "mean_difference": -0.413, "mean_absolute_difference_as_percent_of_the_mean_size": 11.1}, "HSE06 against r²SCAN+rVV10": {"on_each_pair's_order": {"agree": 2, "disagree": 0, "too_close_to_tell": 1}, "mean_difference": 1.11, "mean_absolute_difference_as_percent_of_the_mean_size": 29.6}}}, {"quantity": "the barrier to uniform reversal by the tetragonal structure, in meV per formula unit"}, {"quantity": "the barrier to uniform reversal across the cation planes, in meV per formula unit"}, {"quantity": "the barrier on the lowest free path found, in meV per formula unit"}, {"quantity": "the polarisation that reverses by the tetragonal structure, in μC/cm²", "methods_and_checks": ["DFT, from structures that the learned potential PET-MAD proposed. Each semilocal functional has its own relaxations, and any other method is a single point on those of r²SCAN+rVV10. A film is a bulk cell, strained from its own composition's stress-free polar phase. The nearest checks against measurements follow, for r²SCAN+rVV10. The polarisation by the tetragonal route, against spontaneous ones inferred from Y-doped HfO2 films: 12% off on 3 values (mark 20%). This met our marks. That polarisation, against √3 times the remanent one of (111) HfO2 films with Ce, Y or Zr: 2.1 times as large on 5 values (mark 20%); the changes are 46% off; 2 of 2 go the right way. This missed our marks. A remanent value counts only the part of a film that is polar and switches."], "agreement": {"margin": 0.3, "all methods": {"on_each_pair's_order": {"agree": 3, "disagree": 0}}, "r²SCAN against r²SCAN+rVV10": {"on_each_pair's_order": {"agree": 3, "disagree": 0}, "mean_difference": -1.93, "mean_absolute_difference_as_percent_of_the_mean_size": 4.1}, "PBEsol against r²SCAN+rVV10": {"on_each_pair's_order": {"agree": 3, "disagree": 0}, "mean_difference": 0.733, "mean_absolute_difference_as_percent_of_the_mean_size": 1.6}, "LDA against r²SCAN+rVV10": {"on_each_pair's_order": {"agree": 3, "disagree": 0}, "mean_difference": 2.23, "mean_absolute_difference_as_percent_of_the_mean_size": 4.7}}}, {"quantity": "the polarisation that reverses across the cation planes, in μC/cm²", "methods_and_checks": ["DFT, from structures that the learned potential PET-MAD proposed. Each semilocal functional has its own relaxations, and any other method is a single point on those of r²SCAN+rVV10. A film is a bulk cell, strained from its own composition's stress-free polar phase. The nearest checks against measurements follow, for r²SCAN+rVV10. The polarisation by the tetragonal route, against spontaneous ones inferred from Y-doped HfO2 films: 12% off on 3 values (mark 20%). This met our marks. That polarisation, against √3 times the remanent one of (111) HfO2 films with Ce, Y or Zr: 2.1 times as large on 5 values (mark 20%); the changes are 46% off; 2 of 2 go the right way. This missed our marks. A remanent value counts only the part of a film that is polar and switches."], "agreement": {"margin": 0.3, "all methods": {"on_each_pair's_order": {"agree": 2, "disagree": 0, "too_close_to_tell": 1}}, "r²SCAN against r²SCAN+rVV10": {"on_each_pair's_order": {"agree": 3, "disagree": 0}, "mean_difference": 1.47, "mean_absolute_difference_as_percent_of_the_mean_size": 2.2}, "PBEsol against r²SCAN+rVV10": {"on_each_pair's_order": {"agree": 3, "disagree": 0}, "mean_difference": -0.0667, "mean_absolute_difference_as_percent_of_the_mean_size": 0.3}, "LDA against r²SCAN+rVV10": {"on_each_pair's_order": {"agree": 2, "disagree": 0, "too_close_to_tell": 1}, "mean_difference": 0.333, "mean_absolute_difference_as_percent_of_the_mean_size": 0.8}}}]}